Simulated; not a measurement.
{"formula": "HfCuGe2", "space_group": "P4/nmm", "property": "optical response and colour of a metal", "method": {"name": "r²SCAN", "program": "dft", "known_error": "In our tests on 21 metals, its reflectance near 633 nm missed the measured one by 4 percentage points in the median, but by 19 to 28 in copper, TiN and AuAl₂, and in an earlier test by 38 in VN."}, "notes": ["The spectrum is that of independent particles, without local fields or spin–orbit coupling. The free electrons' damping isn't calculated, but taken as 0.1 eV. The transitions between bands are smeared by 0.1 eV, and their lifetimes, which would smooth peaks and dips, are left out.", "A reflectance is a flat surface's at normal incidence, and the colour is that of its mirror reflection in daylight. They and ε are means over polarisations. The film is free-standing and has that mean ε, and the sunlight is AM1.5G. The sphere is far smaller than the wavelength, and a value for a range is a mean over photon energy.", "r²SCAN puts the filled d bands of Cu too high, so any transitions from them begin too low, in a true metal by some tenths of an eV.", "The lowest plasmon is taken as the first energy at which ε₁ rises through zero with an ε₂ under 2, or under 5 if that zero is sharp. The strongest peak of energy loss can lie far higher. Over 8 eV ε₁ often grazes zero, so the plasmon can be many eV wide, and another zero could have counted. Its energy hasn't been tested against measurement."], "values": {"unscreened_plasma_energy_of_free_electrons_eV": 4.88, "least_unscreened_plasma_energy_over_polarisations_eV": 3.79, "polarisation_of_plasmon_and_onset": "across c", "lowest_plasmon_eV": 18.38, "interband_onset_eV": null, "reflectance_percent": {"450 nm": 48, "550 nm": 56, "633 nm": 53, "650 nm": 53}, "permittivity_at_633_nm": {"ε1": 3.3, "ε2": 22}, "interband_ε2": {"0.5 eV": 40, "0.75 eV": 27, "1 eV": 31, "1.25 eV": 34, "1.5 eV": 26, "2 eV": 23, "3 eV": 15, "5 eV": 12}, "colour_CIELAB": {"L*": 79, "a*": -3, "b*": 6, "C*": 7}, "sunlight_absorbed_by_an_opaque_piece_percent": 41, "daylight_through_a_10_nm_film_percent": 20, "width_of_hyperbolic_range_eV": 0.0, "absorption_of_a_small_sphere_in_water_um2_per_um3": {"400 to 700 nm": 14, "700 to 1350 nm": 4.9}, "mean_interband_ε2_from_800_to_2500_nm": 31}, "structure": {"origin_choice": 2, "cell": {"a": 3.766, "c": 9.101}, "sites": [["Hf", "2c", 0.25, 0.25, 0.2627], ["Cu", "2a", 0.75, 0.25, 0], ["Ge", "2b", 0.75, 0.25, 0.5], ["Ge", "2c", 0.25, 0.25, 0.8256]], "relaxed_in": "r²SCAN", "starting_structure": "a calculated one from the Materials Project"}, "ground_state": {"method": "r²SCAN", "program": "dft", "energy_above_hull_meV_per_atom": 0, "magnetic_order": "none"}, "notes_on_the_results": {"notes": ["The free electrons' plasma energy is 4.88 eV (5.3 across c and 3.8 along c). The plasmon is given for light polarised across c, where the crystal conducts best. That polarisation's ε₁ first rises through zero at 1.80 eV, but with an ε₂ of 19 that is too damped to count as a plasmon. The lowest zero that is sharp, or has little loss, is the plasmon at 18.38 eV.", "Up to 8 eV, the mean ε₂ of the transitions between bands has a local peak of 34 at 1.2 eV. For light polarised across c, the ε₂ of the transitions between bands is already over 1 at 0.3 eV, the lowest energy that is looked at, so no onset is given. A clear window, in which it stays under 1 just above the plasmon, is looked for only where the plasmon lies under 5 eV.", "At 633 nm, depending on the polarisation, it reflects 51% across c and 57% along c, a contrast of 6 points.", "The absorption of a small sphere of it in water has no strong, clear peak between 0.5 and 5 eV, but rises to 44 μm² per μm³ by 5 eV. The sphere's plasmon needs ε₁ near −3.5 and a small ε₂.", "From 0.75 eV to 1.79 eV, ε₁ is negative for one polarisation and positive for another, and that is the widest of several such stretches. But to count as hyperbolic it has to be larger in size than ε₂ in both, and no such range is 0.05 eV wide. Within that stretch it comes nearest at 0.87 eV, where ε is −13 + 31i across c and 11 + 27i along c."]}, "run_times": {"this_property": ["r²SCAN single point with independent-particle optics (8 atoms, 432 k-points, 50 empty bands): 18 min on 4 vCPUs (AMD EPYC)."]}}